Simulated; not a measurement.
{"formula": "Mg3HgO4", "space_group": "Cmmm", "property": "lattice thermal conductivity", "of": {"temperature_K": 600}, "method": {"name": "the phonons' Boltzmann equation with three-phonon, four-phonon and isotope scattering, and wave-like tunnelling between branches, on forces from r²SCAN", "program": "The DFT code, phono3py 4.13 and FourPhonon 1.3, with our own scripts for the force constants", "known_error": "In our tests near 300 K, some in PBEsol, crystals that were too anharmonic for this method or had imaginary modes came out at 0.3 to 4 times the measured value."}, "notes": ["Mg and Hg are ordered here on sites with like surroundings, over which a real sample may mix them at random. The conductivity is the ordered model's. Scattering by disorder is left out, so the disordered alloy's may be several times lower, above all where it mixes unlike masses.", "An element's sites are numbered in the order in which the structure lists them.", "Wavevectors q are in the reciprocal axes of the conventional cell. After ≡ comes the shortest equivalent one.", "The values leave out spin–orbit coupling.", "The remaining notes are on the crystal's structure and ground state.", "The gap in r²SCAN is typically 20 to 30% too narrow, by our tests."], "caution": "Some of these results are doubtful; see the notes after them.", "structure": {"cell": {"a": 6.297, "b": 8.805, "c": 3.1}, "sites": [["Mg", "2a", 0, 0, 0], ["Mg", "4f", 0.25, 0.25, 0.5], ["Hg", "2b", 0.5, 0, 0], ["O", "4h", 0.2184, 0, 0.5], ["O", "4i", 0, 0.2371, 0]], "relaxed_in": "r²SCAN", "starting_structure": "a guess, made by putting other elements into a known structure and scaling its cell"}, "values": {"conductivity_W_per_m_K": null}, "ground_state": {"method": "r²SCAN", "program": "dft", "energy_above_hull_meV_per_atom": 171, "magnetic_order": "none"}, "notes_on_the_results": {"notes": ["The conductivity isn't settled, since at 600 K the calculated widths of its phonons are on average 14.1% of their frequencies, and we trust this perturbation theory only up to 8%. Without four-phonon scattering, whose calculated rates are unsure once they are so high, the mean width would be 8.5%. The fitted force constants give no imaginary phonon.", "The solution itself came to 2.12 W/(m K), as a mean over directions. That and the figures below may be far off, and count as no values. In our tests, crystals that were too anharmonic mostly came out at 0.4 to 0.9 times their measured conductivities, but CuI at 4 times. The force constants were fitted to the forces in 140 randomly displaced supercells, with Born charges found by perturbation theory with r²SCAN.", "By direction, the solution came to 1.88 W/(m K) along a, 1.80 along b and 2.67 along c.", "The heat capacity is 3.66 MJ/(m³ K). In displacements as large as classical thermal motion's, the cubic forces are 23% of the harmonic ones. The strongest bonds set that figure, which says little of a loosely held atom. Over all the modes, most of which carry little heat, the phonons' widths are on average 14.1% of their frequencies, and would be 8.5% without four-phonon scattering. Four-phonon collisions make 20% of the scattering of those that carry the heat.", "Half of the heat is carried by phonons below 113 cm⁻¹, and nine tenths below 392, in a spectrum that reaches 636. Half is carried by free paths of over 1.3 nm, in modes that hold 4.8% of the heat capacity. Half is carried by phonons that are faster than 2.8 km/s, and half by those that live longer than 0.55 ps. These medians follow whichever modes still carry the heat, so more scattering can raise them.", "By frequency, in steps of 50 cm⁻¹ from zero, the shares of the heat are 24, 25, 7, 8, 6, 5, 8, 9, 4 and 1%, with 4% above 500. By branch, counted from the lowest at each wavevector, the first 6 carry 11, 20, 19, 6, 7 and 3%, and the other 18 together 35%.", "These are the 8 modes with the largest shares of the heat on this mesh of 1,190 wavevectors, each with its number of equivalent wavevectors, its frequency, speed and lifetime, and their joint share: branch 3 at q = (1/7, 0, 0), ×2, 47 cm⁻¹, 5.8 km/s, 6.7 ps, 2.9%; branch 3 at q = (0, 0, 1/17), ×2, 39 cm⁻¹, 5.6 km/s, 9.1 ps, 2.8%; branch 2 at q = (1/7, 0, 1/17), ×4, 35 cm⁻¹, 3.1 km/s, 14 ps, 2.7%; branch 2 at q = (0, 0, 1/17), ×2, 23 cm⁻¹, 3.6 km/s, 13 ps, 1.7%; branch 2 at q = (1/7, 1/5, 1/17), ×8, 41 cm⁻¹, 2.7 km/s, 5.9 ps, 1.6%; branch 3 at q = (1/7, 1/5, 1/17), ×8, 69 cm⁻¹, 4.4 km/s, 2.1 ps, 1.5%; branch 3 at q = (1/7, 1/5, 0), ×4, 64 cm⁻¹, 5.1 km/s, 2.6 ps, 1.4%; branch 2 at q = (0, 1/5, 0), ×2, 26 cm⁻¹, 3.4 km/s, 9.7 ps, 1.4%. The modes nearest Γ also stand for the longer waves that the mesh misses, so their shares, and those of the lowest frequencies, depend on the mesh. The four-phonon rates are sampled at random, so the lifetime and share of a mode that is scattered mostly that way can be far off.", "It would be 21% higher without four-phonon scattering, the same with one isotope of each element, and the same by relaxation times, which treat every collision as resisting the flow. Tunnelling between modes gives 40% of it, or 0.85 W/(m K), which is left out of the shares of the heat above. Our own correction for the longest sound waves, which phono3py's mesh samples poorly, gives 6% of the conductivity. In grains of 100 nm, whose walls scatter every phonon, it is 2.02 W/(m K), or 95% as much. Of the heat in those grains, tunnelling aside, half is carried below 142 cm⁻¹ and nine tenths below 399, and the lowest three branches carry 45%. With the bulk crystal's tunnelling, the conductivity within such a grain is 1.79 W/(m K) along a, 1.73 along b and 2.54 along c. Tunnelling isn't calculated again for the mean values without four-phonon scattering, with one isotope of each element and in grains, but is held at 0.85 W/(m K).", "By the fitted force constants, the lowest optical mode at Γ is 101 cm⁻¹, moving the atoms mostly along c, with 40% of its kinetic energy on Hg, 33% on O (25% on O2) and 28% on Mg (18% on Mg2); and the lowest mode of the waves that double the cell, at the zone-boundary point q = (1, 0, 0) ≡ (0, 1, 0), is 56 cm⁻¹, moving the atoms mostly along c, with 95% of its kinetic energy on Hg.", "At 600 K its phonons are strongly damped. Heat then also shifts their frequencies, which is left out, and can change the value by a third or more.", "A separate calculation of its harmonic spectrum, by frozen waves, found no imaginary mode at its own wavevectors."]}, "run_times": {"this_property": ["Drawing of randomly displaced supercells: 1 s on 4 vCPUs (AMD EPYC).", "r²SCAN single point, 100 runs: from 10 s (24 atoms, 18 k-points) to 27 s (40 atoms, 12 k-points) on 4 vCPUs (AMD EPYC), summing to 30 min.", "r²SCAN single point, 44 runs: from 8 s (24 atoms, 4×4×4 k-mesh) to 20 s (40 atoms, 18 k-points) on 16 vCPUs, summing to 8.6 min.", "r²SCAN DFPT permittivity and Born charges with their ground state (8 atoms, 180 k-points, further k-points of its own for the field's response): 16 s on 16 vCPUs (AMD EPYC).", "phono3py and FourPhonon, phonon Boltzmann transport with three-phonon scattering and randomly sampled four-phonon processes, after a fit of force constants to given forces (8 atoms, 1,190 three-phonon q-points): 3.5 min on 16 vCPUs (AMD EPYC).", "Together these used 5.3 vCPU-hours."]}}